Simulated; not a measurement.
{"formula": "GeO2", "space_group": "Pbcn", "property": "point defect", "of": {"defect": "S on O's site"}, "method": {"name": "HSE06 supercell at one k-point, with the atoms held where r²SCAN left them after a search in PBEsol, and corrected for its size", "program": "VASP 6.6.1, with our DFT code for the band gap and the permittivities, and pydefect 0.10.1 for the correction", "known_error": "This sort of defect wasn't checked systematically, but donors' levels deeper than 0.1 eV were 0.3 eV from measured ones on average, and anion vacancies' 0.5 eV."}, "notes": ["Charges from +4 to −2 were calculated, in a supercell of 96 atoms whose images lie 10.1 Å apart. There, at one mean-value k-point, away from Γ, VASP relaxed 19 defect structures with PBEsol, and then, with r²SCAN, the best at each charge that the defect held. A relaxation stops, often at its first step in the second functional, once it is predicted to gain under 4 meV more in the first or 8 meV in the second, and that gain is counted. One that runs out of steps may have up to 50 meV left. The size correction (after Kumagai and Oba) uses a static permittivity of 12.0 to 13.7 by axis.", "An electron that might trap itself beside it wasn't sought. Only the nearest neighbours are listed, so longer bonds may be left out.", "The remaining notes are on the crystal's structure and ground state.", "The gap in r²SCAN is typically 20 to 30% too narrow, by our tests."], "caution": "Some of these results are doubtful; see the notes after them.", "structure": {"cell": {"a": 4.31, "b": 5.326, "c": 4.771}, "sites": [["Ge", "4c", 0, 0.1578, 0.25], ["O", "8d", 0.2319, 0.1133, 0.5794]], "relaxed_in": "r²SCAN", "starting_structure": "a calculated one from the Materials Project"}, "values": {"host_band_gap_eV": 3.98, "stable_charges": [3, 2, 0], "transition_levels": [{"charges": "+3/+2", "above_valence_band_eV": 0.13, "below_conduction_band_eV": 3.85}, {"charges": "+2/0", "above_valence_band_eV": 2.12, "below_conduction_band_eV": 1.86}]}, "ground_state": {"method": "r²SCAN", "program": "our DFT code", "energy_above_hull_meV_per_atom": 36, "magnetic_order": "none"}, "notes_on_the_results": {"notes": ["VASP then ran HSE06 on five of the defect's structures and on the perfect cell, with the atoms held. Those are the states that were stable in r²SCAN or might become so, and the hybrid hasn't tested any other charge. The valence-band top is the perfect cell's highest level, moved by r²SCAN's step from its k-point to the true top, and the gap of 4.0 eV is HSE06's by our DFT code.", "As the Fermi level rises through the gap, the defect's charge goes from +3 to +2, then 0. (+3/+2) lies 0.13 eV above the valence-band top and 3.85 eV below the conduction-band bottom. (+2/0) lies 2.12 eV above the valence-band top and 1.86 eV below the conduction-band bottom. It takes more than one electron at once (negative U), and there the charge +1 lies 0.20 eV higher. No negative state was found to be stable in the gap.", "Counting from the valence-band top, the study from r²SCAN's energies, in the same gap, has (+3/+2) at 0.42 eV; (+2/0) at 2.10 eV.", "At a charge of 0, it has 3 Ge at 2.11 to 2.15 Å and 1 O at 2.57 Å, where O had 3 Ge at 1.87 to 1.94 Å and 1 O at 2.71 Å, and lies 0.3 Å off the site. At a charge of +2, it has 1 O at 1.67 Å, where O had 3 Ge at 1.87 to 1.94 Å (of which 3 Ge are now 2.18 to 2.31 Å away), and lies 0.5 Å off the site. At a charge of +3, with one unpaired electron and 58% of the atoms' spin on one S and one O, it has 1 O at 1.62 Å, where O had 3 Ge at 1.87 to 1.94 Å (of which 3 Ge are now 2.19 to 2.41 Å away), and lies 0.6 Å off the site.", "At a charge of +3, HSE06 leaves a force of 1.3 eV/Å, net of any in the perfect cell, on an atom, so that state might gain up to some tenths of an eV by relaxing.", "That near the valence-band top, and at so high a charge, (+3/+2) may not lie in the gap at all, given the error of the correction for the cell's size.", "In the study in r²SCAN, the last hole at a charge of +3 is bound hardly more deeply, if at all, than one that traps itself in the perfect crystal, which gains 0.62 eV with its self-interaction avoided. So it may belong or pass to the host, and that charge may not be stable. HSE06 often makes so wide a gap too narrow, by a few tenths of an eV or, in the widest, by over 2 eV, so levels may lie further from one edge or both than is given, and one just inside the true gap may be missed.", "The remaining notes are on the crystal's structure and ground state.", "The crystal lies 36 meV per atom above another structure of this formula, one from the Materials Project in space group P4_2/mnm."]}, "run_times": {"this_property": ["Our DFT code, r²SCAN single point (12 atoms, 96 k-points): 5 s on 4 vCPUs (AMD EPYC).", "Our DFT code, HSE06 single point (12 atoms, 108 k-points): 21 s on 16 vCPUs (AMD EPYC).", "Our DFT code, r²SCAN single point with band energies (12 atoms, 216 k-points, bands at 4 k-points): 8 s on 4 vCPUs (AMD EPYC).", "Our DFT code, r²SCAN DFPT Γ-point phonons, permittivity and Born charges with their ground state (12 atoms, 150 k-points, further k-points of its own for the field's response): 25 s on 16 vCPUs (AMD EPYC).", "pydefect, finite-size charge corrections, 26 runs: 2 to 3 s each on 4 vCPUs (AMD EPYC), summing to 67 s.", "Its runs, timed or not, include those on the perfect crystal, and the semilocal search for the defect's structures."]}}